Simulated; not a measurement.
{"series": "Ions by the loss of Cl from MMeCl3, in the gas", "what_changes": "the central atom, M", "about": "These values are gathered from the members' own records, and the series may have further members that aren't given here. A pair of members is compared in the methods that have both. The methods disagree on it if two put it in opposite orders, each by more than any stated margin, and it's otherwise too close to tell if one is within that margin. Signs are counted likewise. A percentage is null where the mean size is within the margin. Agreement between methods doesn't show that they're right.", "quantities": [{"quantity": "the threshold at 0 K of dissociative attachment, with the electron on what is lost, in eV", "methods_and_checks": ["A threshold is the least energy that an electron has to bring for the parts at rest, with no barrier or resonance calculated, and a negative one means that the step gives out energy. Single points in PySCF, in a triple-zeta basis with diffuse functions (quadruple zeta for CCSD(T)), on ωB97X-D3(BJ) structures, with a shared spin–orbit shift and, unless the value is vertical, zero-point energy. A member may never have been made. Each ion has the lowest form that any start reached. Other isomers weren't searched for, and may lie lower. Thresholds of attachment aren't checked against measurements."], "members": [{"member": "e⁻ + TiMeCl3 → TiMeCl2 + Cl⁻", "note": "ωB97M-V is 0.37 eV from CCSD(T) for this value, so the main value is unsure.", "ωB97M-V": 0.44, "PBE0-D3(BJ)": 0.64, "r²SCAN-D4": 0.91, "B2GP-PLYP-D3(BJ)": 0.82, "CCSD(T)": 0.81}, {"member": "e⁻ + ZrMeCl3 → ZrMeCl2 + Cl⁻", "ωB97M-V": 1.51, "PBE0-D3(BJ)": 1.56, "r²SCAN-D4": 1.58, "B2GP-PLYP-D3(BJ)": 1.66, "CCSD(T)": 1.6}, {"member": "e⁻ + HfMeCl3 → HfMeCl2 + Cl⁻", "ωB97M-V": 1.84, "PBE0-D3(BJ)": 1.84, "r²SCAN-D4": 1.86, "B2GP-PLYP-D3(BJ)": 1.95, "CCSD(T)": 1.88}, {"member": "e⁻ + TaMeCl3 → TaMeCl2 + Cl⁻", "note": "The methods disagree on the spin of TaMeCl2: the singlet is lower in ωB97M-V, by up to 0.02 eV. The relaxed TaMeCl2 is taken as the triplet in every method.", "ωB97M-V": 1.06, "PBE0-D3(BJ)": 1.1, "r²SCAN-D4": 1.14, "B2GP-PLYP-D3(BJ)": 1.18, "CCSD(T)": 1.06}, {"member": "e⁻ + MoMeCl3 → MoMeCl2 + Cl⁻", "ωB97M-V": 0.1, "PBE0-D3(BJ)": 0.24, "r²SCAN-D4": 0.39, "B2GP-PLYP-D3(BJ)": 0.33, "CCSD(T)": 0.2}, {"member": "e⁻ + RuMeCl3 → RuMeCl2 + Cl⁻", "note": "The methods disagree on the spin of RuMeCl3: the triplet is lower in r²SCAN-D4, by up to 0.02 eV. The relaxed RuMeCl3 is taken as the singlet in every method.", "ωB97M-V": -1.09, "PBE0-D3(BJ)": -1.0, "r²SCAN-D4": -0.8, "B2GP-PLYP-D3(BJ)": -0.79, "CCSD(T)": -1.04}, {"member": "e⁻ + IrMeCl3 → IrMeCl2 + Cl⁻", "ωB97M-V": -1.25, "PBE0-D3(BJ)": -1.07, "r²SCAN-D4": -1.01, "B2GP-PLYP-D3(BJ)": -1.06, "CCSD(T)": -1.22}, {"member": "e⁻ + SiMeCl3 → SiMeCl2 + Cl⁻", "ωB97M-V": 1.29, "PBE0-D3(BJ)": 1.17, "r²SCAN-D4": 1.11, "B2GP-PLYP-D3(BJ)": 1.22, "CCSD(T)": 1.28}, {"member": "e⁻ + GeMeCl3 → GeMeCl2 + Cl⁻", "ωB97M-V": 0.43, "PBE0-D3(BJ)": 0.45, "r²SCAN-D4": 0.37, "B2GP-PLYP-D3(BJ)": 0.5, "CCSD(T)": 0.54}, {"member": "e⁻ + SnMeCl3 → SnMeCl2 + Cl⁻", "ωB97M-V": 0.2, "PBE0-D3(BJ)": 0.2, "r²SCAN-D4": 0.13, "B2GP-PLYP-D3(BJ)": 0.22, "CCSD(T)": 0.29}], "agreement": {"margin": 0.05, "all methods": {"on_each_member's_sign": {"agree": 10, "disagree": 0}, "on_each_pair's_order": {"agree": 41, "disagree": 1, "too_close_to_tell": 3}}, "PBE0-D3(BJ) against ωB97M-V": {"on_each_member's_sign": {"agree": 10, "disagree": 0}, "on_each_pair's_order": {"agree": 43, "disagree": 0, "too_close_to_tell": 2}, "mean_difference": 0.06, "mean_absolute_difference_as_percent_of_the_mean_size": 9.1, "mean_absolute_difference_in_changes_between_members_as_percent_of_their_mean_size": 9.3}, "r²SCAN-D4 against ωB97M-V": {"on_each_member's_sign": {"agree": 10, "disagree": 0}, "on_each_pair's_order": {"agree": 41, "disagree": 1, "too_close_to_tell": 3}, "mean_difference": 0.115, "mean_absolute_difference_as_percent_of_the_mean_size": 19.2, "mean_absolute_difference_in_changes_between_members_as_percent_of_their_mean_size": 19.8}, "B2GP-PLYP-D3(BJ) against ωB97M-V": {"on_each_member's_sign": {"agree": 10, "disagree": 0}, "on_each_pair's_order": {"agree": 42, "disagree": 1, "too_close_to_tell": 2}, "mean_difference": 0.15, "mean_absolute_difference_as_percent_of_the_mean_size": 17.8, "mean_absolute_difference_in_changes_between_members_as_percent_of_their_mean_size": 13.0}, "CCSD(T) against ωB97M-V": {"on_each_member's_sign": {"agree": 10, "disagree": 0}, "on_each_pair's_order": {"agree": 44, "disagree": 0, "too_close_to_tell": 1}, "mean_difference": 0.087, "mean_absolute_difference_as_percent_of_the_mean_size": 9.7, "mean_absolute_difference_in_changes_between_members_as_percent_of_their_mean_size": 8.7}}}, {"quantity": "the threshold at 0 K of dissociative ionisation, in eV", "methods_and_checks": ["A threshold is the least energy that an electron has to bring for the parts at rest, with no barrier or resonance calculated, and a negative one means that the step gives out energy. Single points in PySCF, in a triple-zeta basis with diffuse functions (quadruple zeta for CCSD(T)), on ωB97X-D3(BJ) structures, with a shared spin–orbit shift and, unless the value is vertical, zero-point energy. A member may never have been made. Each ion has the lowest form that any start reached. Other isomers weren't searched for, and may lie lower. The check that follows covers only the members that are marked as within it. On 16 measured thresholds of dissociative ionisation (of halomethanes, three hydrides and three carbonyls), ωB97M-V is off by a mean of 0.25 eV (2.1%), which passes the limit of 3% that was set beforehand, as do its trends."], "members": [{"member": "e⁻ + TiMeCl3 → TiMeCl2⁺ + Cl + 2 e⁻", "ωB97M-V": 12.43, "PBE0-D3(BJ)": 12.4, "r²SCAN-D4": 12.47, "B2GP-PLYP-D3(BJ)": 12.48, "CCSD(T)": 12.51}, {"member": "e⁻ + ZrMeCl3 → ZrMeCl2⁺ + Cl + 2 e⁻", "ωB97M-V": 12.41, "PBE0-D3(BJ)": 12.33, "r²SCAN-D4": 12.37, "B2GP-PLYP-D3(BJ)": 12.45, "CCSD(T)": 12.46}, {"member": "e⁻ + HfMeCl3 → HfMeCl2⁺ + Cl + 2 e⁻", "ωB97M-V": 12.68, "PBE0-D3(BJ)": 12.58, "r²SCAN-D4": 12.67, "B2GP-PLYP-D3(BJ)": 12.69, "CCSD(T)": 12.69}, {"member": "e⁻ + TaMeCl3 → TaMeCl2⁺ + Cl + 2 e⁻", "ωB97M-V": 11.79, "PBE0-D3(BJ)": 11.73, "r²SCAN-D4": 11.73, "B2GP-PLYP-D3(BJ)": 11.75, "CCSD(T)": 11.75}, {"member": "e⁻ + MoMeCl3 → MoMeCl2⁺ + Cl + 2 e⁻", "ωB97M-V": 12.15, "PBE0-D3(BJ)": 12.12, "r²SCAN-D4": 12.16, "B2GP-PLYP-D3(BJ)": 12.13, "CCSD(T)": 12.11}, {"member": "e⁻ + RuMeCl3 → RuMeCl2⁺ + Cl + 2 e⁻", "note": "The methods disagree on the spin of RuMeCl3: the triplet is lower in r²SCAN-D4, by up to 0.02 eV. The relaxed RuMeCl3 is taken as the singlet in every method. The methods disagree on the spin of RuMeCl2⁺: the quintet is lower in PBE0-D3(BJ) and r²SCAN-D4, by up to 0.09 eV. The relaxed RuMeCl2⁺ is taken as the triplet in every method.", "ωB97M-V": 11.72, "PBE0-D3(BJ)": 11.6, "r²SCAN-D4": 11.62, "B2GP-PLYP-D3(BJ)": 11.73, "CCSD(T)": 11.68}, {"member": "e⁻ + IrMeCl3 → IrMeCl2⁺ + Cl + 2 e⁻", "note": "The methods disagree on the spin of IrMeCl2⁺: the doublet is lower in B2GP-PLYP-D3(BJ), by up to 0.07 eV. The relaxed IrMeCl2⁺ is taken as the quartet in every method.", "ωB97M-V": 11.72, "PBE0-D3(BJ)": 11.63, "r²SCAN-D4": 11.61, "B2GP-PLYP-D3(BJ)": 11.72, "CCSD(T)": 11.67}, {"member": "e⁻ + SiMeCl3 → SiMeCl2⁺ + Cl + 2 e⁻", "ωB97M-V": 12.01, "PBE0-D3(BJ)": 12.01, "r²SCAN-D4": 12.04, "B2GP-PLYP-D3(BJ)": 11.96, "CCSD(T)": 12.06}, {"member": "e⁻ + GeMeCl3 → GeMeCl2⁺ + Cl + 2 e⁻", "ωB97M-V": 11.67, "PBE0-D3(BJ)": 11.64, "r²SCAN-D4": 11.69, "B2GP-PLYP-D3(BJ)": 11.64, "CCSD(T)": 11.71}, {"member": "e⁻ + SnMeCl3 → SnMeCl2⁺ + Cl + 2 e⁻", "ωB97M-V": 11.57, "PBE0-D3(BJ)": 11.51, "r²SCAN-D4": 11.58, "B2GP-PLYP-D3(BJ)": 11.5, "CCSD(T)": 11.59}], "agreement": {"margin": 0.05, "all methods": {"on_each_member's_sign": {"agree": 10, "disagree": 0}, "on_each_pair's_order": {"agree": 35, "disagree": 2, "too_close_to_tell": 8}}, "PBE0-D3(BJ) against ωB97M-V": {"on_each_member's_sign": {"agree": 10, "disagree": 0}, "on_each_pair's_order": {"agree": 41, "disagree": 0, "too_close_to_tell": 4}, "mean_difference": -0.06, "mean_absolute_difference_as_percent_of_the_mean_size": 0.5, "mean_absolute_difference_in_changes_between_members_as_percent_of_their_mean_size": 10.0}, "r²SCAN-D4 against ωB97M-V": {"on_each_member's_sign": {"agree": 10, "disagree": 0}, "on_each_pair's_order": {"agree": 38, "disagree": 0, "too_close_to_tell": 7}, "mean_difference": -0.021, "mean_absolute_difference_as_percent_of_the_mean_size": 0.4, "mean_absolute_difference_in_changes_between_members_as_percent_of_their_mean_size": 14.0}, "B2GP-PLYP-D3(BJ) against ωB97M-V": {"on_each_member's_sign": {"agree": 10, "disagree": 0}, "on_each_pair's_order": {"agree": 39, "disagree": 0, "too_close_to_tell": 6}, "mean_difference": -0.01, "mean_absolute_difference_as_percent_of_the_mean_size": 0.3, "mean_absolute_difference_in_changes_between_members_as_percent_of_their_mean_size": 10.4}, "CCSD(T) against ωB97M-V": {"on_each_member's_sign": {"agree": 10, "disagree": 0}, "on_each_pair's_order": {"agree": 39, "disagree": 0, "too_close_to_tell": 6}, "mean_difference": 0.008, "mean_absolute_difference_as_percent_of_the_mean_size": 0.3, "mean_absolute_difference_in_changes_between_members_as_percent_of_their_mean_size": 12.3}}}, {"quantity": "the threshold at 0 K of dissociative attachment, with the electron on what remains, in eV", "methods_and_checks": ["A threshold is the least energy that an electron has to bring for the parts at rest, with no barrier or resonance calculated, and a negative one means that the step gives out energy. Single points in PySCF, in a triple-zeta basis with diffuse functions (quadruple zeta for CCSD(T)), on ωB97X-D3(BJ) structures, with a shared spin–orbit shift and, unless the value is vertical, zero-point energy. A member may never have been made. Each ion has the lowest form that any start reached. Other isomers weren't searched for, and may lie lower. Thresholds of attachment aren't checked against measurements."], "members": [{"member": "e⁻ + TiMeCl3 → TiMeCl2⁻ + Cl", "note": "ωB97M-V is 0.47 eV from CCSD(T) for this value, so the main value is unsure. CCSD(T) is unsure, since its triples move it by 0.76 eV for this value.", "ωB97M-V": 2.41, "PBE0-D3(BJ)": 2.64, "r²SCAN-D4": 3.1, "B2GP-PLYP-D3(BJ)": 2.86, "CCSD(T)": 2.88}, {"member": "e⁻ + ZrMeCl3 → ZrMeCl2⁻ + Cl", "note": "The triplet of ZrMeCl2⁻ lies too close to its singlet to be sure of its spin.", "ωB97M-V": 4.0, "PBE0-D3(BJ)": 4.09, "r²SCAN-D4": 4.14, "B2GP-PLYP-D3(BJ)": 4.1, "CCSD(T)": 3.93}, {"member": "e⁻ + HfMeCl3 → HfMeCl2⁻ + Cl", "ωB97M-V": 4.39, "PBE0-D3(BJ)": 4.44, "r²SCAN-D4": 4.58, "B2GP-PLYP-D3(BJ)": 4.39, "CCSD(T)": 4.21}, {"member": "e⁻ + TaMeCl3 → TaMeCl2⁻ + Cl", "note": "The methods disagree on the spin of TaMeCl2⁻: the quartet is lower in PBE0-D3(BJ) and r²SCAN-D4, by up to 0.12 eV. The relaxed TaMeCl2⁻ is taken as the doublet in every method.", "ωB97M-V": 3.5, "PBE0-D3(BJ)": 3.65, "r²SCAN-D4": 3.72, "B2GP-PLYP-D3(BJ)": 3.57, "CCSD(T)": 3.37}, {"member": "e⁻ + MoMeCl3 → MoMeCl2⁻ + Cl", "ωB97M-V": 1.58, "PBE0-D3(BJ)": 1.72, "r²SCAN-D4": 1.97, "B2GP-PLYP-D3(BJ)": 1.79, "CCSD(T)": 1.58}, {"member": "e⁻ + RuMeCl3 → RuMeCl2⁻ + Cl", "note": "The methods disagree on the spin of RuMeCl3: the triplet is lower in r²SCAN-D4, by up to 0.02 eV. The relaxed RuMeCl3 is taken as the singlet in every method.", "ωB97M-V": -0.16, "PBE0-D3(BJ)": 0.14, "r²SCAN-D4": 0.45, "B2GP-PLYP-D3(BJ)": 0.2, "CCSD(T)": -0.02}, {"member": "e⁻ + IrMeCl3 → IrMeCl2⁻ + Cl", "ωB97M-V": -0.49, "PBE0-D3(BJ)": -0.19, "r²SCAN-D4": 0.04, "B2GP-PLYP-D3(BJ)": -0.33, "CCSD(T)": -0.5}, {"member": "e⁻ + SiMeCl3 → SiMeCl2⁻ + Cl", "ωB97M-V": 2.59, "PBE0-D3(BJ)": 2.64, "r²SCAN-D4": 2.71, "B2GP-PLYP-D3(BJ)": 2.61, "CCSD(T)": 2.58}, {"member": "e⁻ + GeMeCl3 → GeMeCl2⁻ + Cl", "ωB97M-V": 1.1, "PBE0-D3(BJ)": 1.2, "r²SCAN-D4": 1.19, "B2GP-PLYP-D3(BJ)": 1.17, "CCSD(T)": 1.16}, {"member": "e⁻ + SnMeCl3 → SnMeCl2⁻ + Cl", "ωB97M-V": 0.66, "PBE0-D3(BJ)": 0.71, "r²SCAN-D4": 0.7, "B2GP-PLYP-D3(BJ)": 0.59, "CCSD(T)": 0.64}], "agreement": {"margin": 0.05, "all methods": {"on_each_member's_sign": {"agree": 8, "disagree": 1, "too_close_to_tell": 1}, "on_each_pair's_order": {"agree": 44, "disagree": 1}}, "PBE0-D3(BJ) against ωB97M-V": {"on_each_member's_sign": {"agree": 9, "disagree": 1}, "on_each_pair's_order": {"agree": 44, "disagree": 0, "too_close_to_tell": 1}, "mean_difference": 0.146, "mean_absolute_difference_as_percent_of_the_mean_size": 7.0, "mean_absolute_difference_in_changes_between_members_as_percent_of_their_mean_size": 5.5}, "r²SCAN-D4 against ωB97M-V": {"on_each_member's_sign": {"agree": 8, "disagree": 1, "too_close_to_tell": 1}, "on_each_pair's_order": {"agree": 44, "disagree": 1}, "mean_difference": 0.302, "mean_absolute_difference_as_percent_of_the_mean_size": 14.5, "mean_absolute_difference_in_changes_between_members_as_percent_of_their_mean_size": 13.3}, "B2GP-PLYP-D3(BJ) against ωB97M-V": {"on_each_member's_sign": {"agree": 9, "disagree": 1}, "on_each_pair's_order": {"agree": 44, "disagree": 1}, "mean_difference": 0.137, "mean_absolute_difference_as_percent_of_the_mean_size": 7.2, "mean_absolute_difference_in_changes_between_members_as_percent_of_their_mean_size": 9.1}, "CCSD(T) against ωB97M-V": {"on_each_member's_sign": {"agree": 9, "disagree": 0, "too_close_to_tell": 1}, "on_each_pair's_order": {"agree": 44, "disagree": 1}, "mean_difference": 0.025, "mean_absolute_difference_as_percent_of_the_mean_size": 5.2, "mean_absolute_difference_in_changes_between_members_as_percent_of_their_mean_size": 9.1}}}]}